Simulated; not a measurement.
{"formula": "Cs3Au2Br", "space_group": "P4/mmm", "property": "orbital make-up of the electronic states", "method": {"name": "r²SCAN, with Löwdin's projections of the states", "program": "our DFT code", "known_error": "In our tests on 61 crystals, our DFT code and VASP agreed within 0.05 eV on a centre and 1 point on a share nine times in ten, but another choice of orbitals often changes a share by 10 to 60% of itself, and typically moves a centre by 0.1 eV, or by 0.3 for an early metal's d and 0.7 for a metal's p."}, "notes": ["Our DFT code projects the states on free atoms' orbitals, made orthogonal by Löwdin's method, and our own script averages over energy, so counts and shares are approximate.", "A shell's centre is the mean energy of the middle 80% of its filled states, over all its element's atoms, and its marks are the means around their 10% and 90% points. Its count includes its share of the bonds, so a formally empty shell has one too.", "Energies are from the valence-band top, and states are counted down to −12 eV, or −17 for Cs 5p and Br 4p. A shell may have gaps between its marks, so its centre is a mean and needn't be a level. Weight in a distant band can pull a mark far out, and the centre too.", "The shares of the highest filled and the lowest empty state are means over any states that are degenerate with them. Those within 0.3 eV can differ, since a flatter band nearby can outweigh that state.", "The empty d shell of Cs isn't projected on, so the other atoms' shares take in part of that weight.", "These states are calculated without spin–orbit coupling, which would split Au 5d, Br 4p and Cs 5p.", "The remaining notes are on the crystal's structure and ground state.", "In an intermetallic compound, boride, carbide or silicide of a transition metal, the gap in r²SCAN can be too wide as well as too narrow."], "caution": "Some of these results are doubtful; see the notes after them.", "structure": {"cell": {"a": 4.289, "c": 12.927}, "sites": [["Cs", "1a", 0, 0, 0], ["Cs", "2g", 0, 0, 0.3334], ["Au", "2h", 0.5, 0.5, 0.1635], ["Br", "1d", 0.5, 0.5, 0.5]], "relaxed_in": "r²SCAN", "starting_structure": "a calculated one from the Alexandria database"}, "values": {"filled_shells": {"Cs 5p": {"electrons_per_atom": 6.0, "centre_eV": -8.39, "lower_mark_eV": -8.7, "upper_mark_eV": -8.1}, "Au 5d": {"electrons_per_atom": 10.0, "centre_eV": -1.9, "lower_mark_eV": -2.1, "upper_mark_eV": -1.7}, "Br 4p": {"electrons_per_atom": 5.8, "centre_eV": -2.25, "lower_mark_eV": -2.6, "upper_mark_eV": -1.8}}, "shares_within_0.3_eV_of_the_valence_band_top_percent": {"Br 4p": 2, "Au 5d": 1, "the rest": 97}, "shares_within_0.3_eV_of_the_conduction_band_bottom_percent": {"Br 4p": 1, "the rest": 99}, "shares_of_the_highest_filled_state_percent": {"Br 4p": 4, "Au 5d": 1, "the rest": 95}, "shares_of_the_lowest_empty_state_percent": {"the rest": 100}}, "ground_state": {"method": "r²SCAN", "program": "our DFT code", "energy_above_hull_meV_per_atom": 8, "magnetic_order": "none"}, "notes_on_the_results": {"notes": ["The highest energy at which Cs 5p holds most of the states is −7.94 eV, and the next band begins 5.15 eV above that.", "The rest of the states lies in shells that aren't named, such as most elements' outer s, or in no orbital, as between the atoms. At the valence-band top and conduction-band bottom it is so large that the named shells are a poor description. Most metals' empty p shells aren't projected on, so their neighbours' counts and shares take in part of that weight."]}, "run_times": {"this_property": ["Our DFT code, r²SCAN single point with density of states (6 atoms, 108 k-points, 845-point k-mesh for the density of states): 5 s on 16 vCPUs (AMD EPYC)."]}}